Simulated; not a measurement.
{"formula": "C8H15ClFNO4", "space_group": "P-1", "property": "orbital make-up of the electronic states", "method": {"name": "r²SCAN+rVV10, with Löwdin's projections of the states", "program": "our DFT code", "known_error": "In our tests on 61 crystals, our DFT code and VASP agreed within 0.05 eV on a centre and 1 point on a share nine times in ten, but another choice of orbitals often changes a share by 10 to 60% of itself, and typically moves a centre by 0.1 eV, or by 0.3 for an early metal's d and 0.7 for a metal's p."}, "notes": ["Our DFT code projects the states on free atoms' orbitals, made orthogonal by Löwdin's method, and our own script averages over energy, so counts and shares are approximate.", "A shell's centre is the mean energy of the middle 80% of its filled states, over all its element's atoms, and its marks are the means around their 10% and 90% points. Its count includes its share of the bonds, so a formally empty shell has one too.", "What a shell has below the lowest energy that is counted, as in the 2s bands of N, O and F, is left out, so its count can be short.", "Energies are from the valence-band top, and states are counted down to −12 eV. A shell may have gaps between its marks, so its centre is a mean and needn't be a level. Weight in a distant band can pull a mark far out, and the centre too.", "The shares of the highest filled and the lowest empty state are means over any states that are degenerate with them. Those within 0.3 eV can differ, since a flatter band nearby can outweigh that state.", "The rest of the states lies in shells that aren't named, such as most elements' outer s, or in no orbital, as between the atoms.", "The remaining notes are on the crystal's structure and ground state.", "In a crystal of molecules, the gap in r²SCAN+rVV10 was typically 35 to 45% narrower than by G₀W₀ in our tests."], "structure": {"cell": {"a": 5.824, "b": 6.443, "c": 14.843, "alpha": 98.56, "beta": 96.29, "gamma": 93.56}, "sites": [["C", "2i", 0.0083, 0.162, 0.2022], ["C", "2i", 0.0151, 0.648, 0.8483], ["C", "2i", 0.0733, 0.724, 0.952], ["C", "2i", 0.1461, 0.4726, 0.7017], ["C", "2i", 0.194, 0.5132, 0.806], ["C", "2i", 0.2346, 0.0143, 0.3118], ["C", "2i", 0.3214, 0.3367, 0.6595], ["C", "2i", 0.3786, 0.8576, 0.0676], ["H", "2i", 0.0287, 0.602, 0.321], ["H", "2i", 0.0957, 0.0204, 0.3556], ["H", "2i", 0.1205, 0.2402, 0.5323], ["H", "2i", 0.1563, 0.6222, 0.6751], ["H", "2i", 0.1886, 0.3665, 0.8347], ["H", "2i", 0.226, 0.8593, 0.27], ["H", "2i", 0.2784, 0.4669, 0.5393], ["H", "2i", 0.3084, 0.1785, 0.6772], ["H", "2i", 0.2947, 0.7688, 0.1133], ["H", "2i", 0.3397, 1.022, 0.0786], ["H", "2i", 0.3649, 0.5958, 0.8275], ["H", "2i", 0.4105, 0.2407, 0.5276], ["H", "2i", 0.4024, 0.0532, 0.3526], ["H", "2i", 0.4356, 0.1534, 0.925], ["H", "2i", 0.4977, 0.4081, 0.6812], ["O", "2i", 0.0724, 0.2579, -0.004], ["O", "2i", 0.1482, 0.9714, 0.8002], ["O", "2i", 0.2123, 0.1733, 0.2531], ["O", "2i", 0.2985, 0.7678, 0.9734], ["N", "2i", 0.2807, 0.3176, 0.5577], ["Cl", "2i", 0.2489, 0.7937, 0.5175], ["F", "2i", 0.1974, 0.4695, 0.1643]], "relaxed_in": "r²SCAN+rVV10", "starting_structure": "a measured one from the Crystallography Open Database"}, "values": {"filled_shells": {"C 2p": {"electrons_per_atom": 2.6, "centre_eV": -4.51, "lower_mark_eV": -8.3, "upper_mark_eV": -1.8}, "H 1s": {"electrons_per_atom": 0.7, "centre_eV": -4.81, "lower_mark_eV": -9.7, "upper_mark_eV": -1.7}, "O 2p": {"electrons_per_atom": 4.4, "centre_eV": -3.14, "lower_mark_eV": -7.0, "upper_mark_eV": -0.2}, "N 2p": {"electrons_per_atom": 4.0, "centre_eV": -6.86, "lower_mark_eV": -8.9, "upper_mark_eV": -3.5}, "Cl 3p": {"electrons_per_atom": 5.7, "centre_eV": -0.33, "lower_mark_eV": -1.0, "upper_mark_eV": -0.1}, "F 2p": {"electrons_per_atom": 5.3, "centre_eV": -4.38, "lower_mark_eV": -7.6, "upper_mark_eV": -2.0}}, "shares_within_0.3_eV_of_the_valence_band_top_percent": {"Cl 3p": 52, "O 2p": 34, "C 2p": 8, "N 2p": 2, "H 1s": 1, "F 2p": 1, "the rest": 2}, "shares_within_0.3_eV_of_the_conduction_band_bottom_percent": {"C 2p": 54, "O 2p": 37, "H 1s": 2, "the rest": 7}, "shares_of_the_highest_filled_state_percent": {"Cl 3p": 70, "O 2p": 19, "C 2p": 5, "N 2p": 3, "H 1s": 1, "the rest": 1}, "shares_of_the_lowest_empty_state_percent": {"C 2p": 54, "O 2p": 37, "H 1s": 2, "the rest": 6}}, "ground_state": {"method": "r²SCAN+rVV10", "program": "our DFT code", "energy_above_hull_meV_per_atom": 192, "magnetic_order": "none"}, "notes_on_the_results": {"notes": ["The remaining notes are on the crystal's structure and ground state.", "Its volume ends 5% smaller than in the measured structure from which it began. The calculation leaves out thermal and zero-point expansion."]}, "run_times": {"this_property": ["Our DFT code, r²SCAN+rVV10 single point with density of states (60 atoms, 60 k-points, 360-point k-mesh for the density of states): 3.1 min on 16 vCPUs (Intel Xeon)."]}}